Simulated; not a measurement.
{"formula": "Zn8TeSe7", "space_group": "F-43m", "property": "point defect", "of": {"defect": "Se on Te's site"}, "method": {"name": "HSE06 supercell at one k-point, with the atoms relaxed from where r²SCAN left them after a search in PBEsol, and corrected for its size, with r²SCAN's changes of energy in a larger supercell of 128 atoms", "program": "VASP 6.6.1, with our DFT code for the band gap and the permittivities, and pydefect 0.10.1 for the correction", "known_error": "This sort of defect wasn't checked systematically, but donors' levels deeper than 0.1 eV were 0.3 eV from measured ones on average, and anion vacancies' 0.5 eV; those tests had no larger supercell and no relaxation in the hybrid."}, "notes": ["An electron that might trap itself beside it wasn't sought. Only the nearest neighbours are listed, so longer bonds may be left out.", "The remaining notes are on the crystal's structure and ground state.", "The gap in r²SCAN is typically 20 to 30% too narrow, by our tests.", "With spin–orbit coupling a gap in r²SCAN is usually too narrow, so it needn't be nearer the real one than the gap without."], "structure": {"cell": {"a": 11.449}, "sites": [["Zn", "16e", 0.1299, 0.1299, 0.1299], ["Zn", "16e", 0.6247, 0.6247, 0.6247], ["Te", "4a", 0, 0, 0], ["Se", "4b", 0.5, 0.5, 0.5], ["Se", "24g", 0.5005, 0.25, 0.25]], "relaxed_in": "r²SCAN", "starting_structure": "an ordered model of a disordered alloy, made by putting other elements into a structure from the Materials Project or the Crystallography Open Database and relaxing it with the learned potential PET-OMat"}, "values": {"host_band_gap_eV": 2.07, "stable_charges": [0], "transition_levels": []}, "ground_state": {"method": "r²SCAN", "program": "our DFT code", "energy_above_hull_meV_per_atom": 13, "magnetic_order": "none"}, "notes_on_the_results": {"notes": ["Charges from +2 to −2 were calculated, in a supercell of 64 atoms whose images lie 11.4 Å apart. There, at one mean-value k-point, away from Γ, VASP relaxed 15 defect structures with PBEsol, and then, with r²SCAN, the best at each charge that the defect held. A relaxation stops, often at its first step in the second functional, once it is predicted to gain under 4 meV more in the first or 8 meV in the second, and that gain is counted. One that runs out of steps may have up to 50 meV left. The size correction (after Kumagai and Oba) uses a static permittivity of 9.7.", "VASP then relaxed the perfect cell and two of the defect's structures in HSE06, on the same lattice. The perfect cell's atoms moved by up to 0.02 Å, which gained 0.01 eV, and the defect's structures were given the same moves beforehand. The valence-band top is the perfect cell's highest level, moved by r²SCAN's step from its k-point to the true top. The gap of 2.07 eV is HSE06's by our DFT code on r²SCAN's structure, less the 0.05 eV by which relaxing narrowed it at the cell's k-point. These values leave out spin–orbit coupling, which narrows the ground state's gap by 0.16 eV.", "With r²SCAN, VASP also relaxed the states that are stable or nearly so in a larger supercell, of 128 atoms whose images lie 16.2 Å apart, and corrected them likewise. That changed their energies by 0.00 eV at 0. HSE06 wasn't run in that cell, and its energies at those charges are given the same changes.", "The defect is neutral at every Fermi level, with no level found in the gap. No positive state was found to be stable in the gap. No negative state was found to be stable in the gap.", "Counting from the valence-band top, the study from r²SCAN's energies, in HSE06's gap of 2.12 eV on r²SCAN's structure, has no level in the gap.", "At a charge of 0, it has 4 Zn at 2.43 Å, where Te had 4 Zn at 2.59 Å.", "The defect's own relaxation in HSE06 gained 0.03 eV at +2 and 0.01 eV at 0."]}, "run_times": {"this_property": ["Our DFT code, r²SCAN single point (16 atoms, 3×3×3 k-mesh): 9 s on 4 vCPUs (Intel Xeon 6975P-C).", "Our DFT code, HSE06 single point with band energies (16 atoms, 3×3×3 k-mesh, bands at 1 k-point): 46 s on 16 vCPUs (AMD EPYC).", "Our DFT code, r²SCAN single point with band energies (16 atoms, 4×4×4 k-mesh, bands at 4 k-points): 11 s on 4 vCPUs (AMD EPYC).", "Our DFT code, r²SCAN DFPT Γ-point phonons, permittivity and Born charges with their ground state (16 atoms, 4×4×4 k-mesh, 4×4×4 k-mesh for the density and further k-points of its own for the field's response): 81 s on 16 vCPUs (AMD EPYC).", "pydefect, finite-size charge corrections, 16 runs: 2 to 3 s each on 4 vCPUs (AMD EPYC), summing to 40 s.", "Its runs, timed or not, include those on the perfect crystal, and the semilocal search for the defect's structures."]}}